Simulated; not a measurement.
{"formula": "BaMg2As2", "space_group": "Fddd", "property": "relaxed structure and formation energy", "method": {"name": "r²SCAN+rVV10", "program": "dft"}, "notes": ["A learned potential took the relaxation's first steps, and DFT finished it. No distortion of lower symmetry was looked for, except any that an order of spins or orbitals brings, so the crystal may be unstable against one.", "The hull is built from a list of measured and predicted phases of these elements, in the same method. Most of those were relaxed by a learned potential and then loosely by DFT, which in a few left the potential's cell as it was.", "The formation energy is relative to bcc Ba, hcp Mg and grey As.", "The gap in r²SCAN+rVV10 is typically 20 to 30% too narrow, by our tests."], "values": {"formation_energy_eV_per_atom": -1.086, "energy_above_hull_meV_per_atom": 68, "cohesive_energy_eV_per_atom": 3.48, "band_gap_eV": 1.16, "gap_is_direct": false, "least_direct_gap_eV": 1.18, "density_g_per_cm3": 4.11, "volume_Å3_per_atom": 27.15, "magnetic_order": "none", "dimensions_of_bonding": 3, "is_polar": false, "nearest_neighbours_Å": {"Mg–As": 2.6, "Ba–As": 3.28}, "neighbours": {"Ba": "6 As (2 at 3.28 and 4 at 3.61 Å) [BaAs₆ octahedron, uneven bonds, angles 76 to 106°]", "Mg": "4 As (2 at 2.60 and 2 at 2.69 Å) [MgAs₄ tetrahedron, angles 97 to 118°]", "As": "4 Mg (2 at 2.60 and 2 at 2.69 Å) and 3 Ba (1 at 3.28 and 2 at 3.61 Å)"}, "shortest_distances_of_other_pairs_Å": {"Mg–Mg": 2.99, "Ba–Mg": 3.76}, "lowest_mixture_of_other_formulas": [{"formula": "Mg3As2", "space_group": "Ia-3", "share_of_atoms": 0.5, "formation_energy_eV_per_atom": -0.78, "structure_is_from": "the Materials Project"}, {"formula": "Ba2MgAs2", "space_group": "Ibam", "share_of_atoms": 0.5, "formation_energy_eV_per_atom": -1.275, "structure_is_by_analogy": true}], "energy_above_that_mixture_meV_per_atom": -59}, "structure": {"origin_choice": 2, "cell": {"a": 8.68, "b": 11.026, "c": 11.346}, "sites": [["Ba", "8a", 0.125, 0.125, 0.125], ["Mg", "16g", 0.125, 0.125, 0.4932], ["As", "16f", 0.125, 0.4224, 0.125]], "relaxed_in": "r²SCAN+rVV10", "before_relaxation": {"source": "a calculated one from the Alexandria database", "space_group": "Fddd", "origin_choice": 2, "cell": {"a": 8.822, "b": 11.139, "c": 11.437}, "sites": [["Ba", "8a", 0.125, 0.125, 0.125], ["Mg", "16g", 0.125, 0.125, 0.493], ["As", "16f", 0.125, 0.4221, 0.125]]}}, "notes_on_the_results": {"notes": ["Through its 6 As, Ba shares edges with 4 Ba and 6 Mg, and corners with 4 Ba (Ba–As–Ba 163°) and 12 Mg. Through its 4 As, Mg shares edges with 3 Ba and 3 Mg, and corners with 6 Ba and 6 Mg (Mg–As–Mg 117 to 157°).", "The crystal lies 68 meV per atom above another structure of this formula, one from the Materials Project in space group P-3m1. That structure has a formation energy of −1.154 eV per atom and 26.7 Å³ per atom, and is listed with 5 atoms in its primitive cell. On its own mesh of k-points, that structure's gap is 1.5 eV in r²SCAN+rVV10. The Materials Project or the COD lists a sample in that space group.", "No moments survive from a start with parallel spins.", "The band gap is indirect, from a point near k = (0, 0.44, 0) to Γ. At their nearest, the two edges' k-points lie 0.25 Å⁻¹ apart. The least direct gap lies at Γ. Here k is in the reciprocal axes of the conventional cell."], "on_the_method": {"known_error": "On compounds with a large volume per atom in our tests, it missed measured formation enthalpies by 0.06 eV per atom and volumes by 1.7% on average. Its competing phases and elements may have used any of our builds. Put on one zero, their energies agreed within 0.13 meV per atom in nine of ten, but about one magnetic run in fifty ended in another state."}}, "run_times": {"relaxation_and_ground_state": ["The learned potential PET-MAD, first guess at the structure, which DFT may not use (10 atoms): 15 s on 4 vCPUs (AMD EPYC).", "r²SCAN+rVV10 single point, 2 runs (10 atoms): 7 s (32 k-points, spin-polarised) and 20 s (192 k-points) on 4 vCPUs.", "r²SCAN+rVV10 relaxation (10 atoms, 32 k-points, 5 steps): 15 s on 4 vCPUs (Intel Xeon).", "r²SCAN+rVV10 single point with band energies (10 atoms, 32 k-points, bands at 52 k-points): 8 s on 16 vCPUs (AMD EPYC).", "r²SCAN+rVV10 single point with band energies (10 atoms, 32 k-points, bands at 12 k-points): 6 s on 4 vCPUs (AMD EPYC).", "Together these used 6.3 vCPU-minutes."]}}